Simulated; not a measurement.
{"step": "SiH(CH3)3* → SiH(CH3)2* + CH3*", "covered_by": "Cl*, 9 in the cell, or 8.0 a nm²", "face": "Mo(110)", "about": "Part of a network of reactions for the thermal atomic layer deposition of Mo on itself. The slab was cut from the crystal at rev-vdW-DF2's lattice (a = 3.149 Å), and is 6.7 Å thick, with its lowest 50% of atoms held. In rev-vdW-DF2's tests of this slab with Cl, CO and an adatom, a finer k-mesh than the energies' moved an energy of adsorption by up to 0.03 eV (1.5%), a wider cell (where the site was the same) by 0.02 eV (0.8%), and more held layers by 0.02 eV (0.9%), where the percentages are of those energies' mean size. ", "method": "Plane-wave PAW DFT in our DFT code. rev-vdW-DF2 made the structures and vibrations, from starts that learned potentials proposed, and r²SCAN+rVV10, optB88-vdW and RPBE are single points on those structures. optB88-vdW is close kin to rev-vdW-DF2, so their agreement shows little. RPBE has no dispersion, so it binds large fragments too weakly, to the slab and to each other. A star marks what is adsorbed. Energies are electronic, with no zero-point energy unless they say so. PET-MAD ran with D3 dispersion. The slab is Mo64, with its lowest 32 atoms held, in a cell of 1.12 nm² by 25 Å, with a dipole correction. Its k-mesh is 2×2 shifted for structures and 3×3 for energies, which are extrapolated from a Gaussian smearing of 0.2 eV. Each energy had a search for lower electronic states. rev-vdW-DF2's also tested for a magnet, and the other methods have spin only where it found one. In a bond or a structure the slab's atoms are marked (s) and the layer's (l), and z is from the slab's highest atom under the layer alone. Atoms count as bonded within 1.22 times the sum of their covalent radii plus 0.1 Å, and hollows of different stacking aren't told apart. Wavenumbers are with the slab held still, so by the reduced mass the stretch of a bond to one of its atoms is too low, by up to about half where that atom is much the lighter. The layer is held still too, so the stretch of a heavy atom's bond to one of its light atoms can be several times too low. The layer's copies are spectators, and whatever the equation names is added to them. Every structure has that same count, which stay whole on the slab but are arranged anew, and its energy is taken against the layer alone, as its own search arranged it, which needn't be the lowest way. What is added can squeeze the spectators into the rest of a small cell, which can cost more than on a wide face at this coverage. Only a metal atom that is added, bare or in a complex, may bond to spectators, and not if one of its ligands is their like. Any other bond to one counts as another species, and so as another step. Whether such a layer would form, or last at a process's temperature, isn't tested here. Each reactant and product is at its lowest found, in a cell of its own with the whole layer. But SiH(CH3)3* was sought by landing the free molecule, so a lower form may lie behind a barrier. A path may pass through such a form, and the values still count from the given one.", "the_layer_alone_in_rev-vdW-DF2": {"copies_by_their_bonds": {"Cl to 3 Mo": 8, "Cl to 4 Mo": 1}}, "search": "The learned potential PET-MAD began 18 scans and 40 guesses with the bonds half made, tried tops in 112 further arrangements of the spectators, and refined the lowest. DFT tried 1 of its lowest paths, and a lower one may exist. Moves between sites, of the spectators too, are taken to be faster than the step.", "known_errors": ["Against 15 barriers of small molecules on Ru, Rh, Ir and NiAl, derived from measurements (three are those of functionals that match molecular beams, one of them RPBE), the mean absolute error was 0.41 eV (46% of the mean size) in rev-vdW-DF2, 0.50 (55%) in r²SCAN+rVV10, 0.35 (39%) in optB88-vdW and 0.16 (18%) in RPBE. On average rev-vdW-DF2 put the 7 from the gas 0.56 eV (77%) too low, the 5 splittings on the surface 0.29 eV (31%) too low and the 3 recombinations 0.28 eV (22%) too high. In rev-vdW-DF2, 29 differences between them of over 0.2 eV (0.87 on average) were 58% off, and 86% had the right sign. So rev-vdW-DF2 missed our pass mark (0.2 eV and 25%, with differences under 50% off and 85% right in sign). RPBE met it. Trends between faces are barely tested. No measured case had a halogen, a precursor or a large ligand, or was on Mo or a silicide.", "That check is of clean faces. Among spectators only two values were checked, water's binding among O on Ru and CO's barrier to burning among O on Rh (with 0.44 of a layer, against the measured 0.5), and the mean absolute error was 0.18 eV (20% of the mean size) in rev-vdW-DF2, 0.33 (37%) in r²SCAN+rVV10, 0.18 (21%) in optB88-vdW and 0.27 (30%) in RPBE. These are too few for a pass.", "A lower arrangement may exist. A fragment that is no step's reactant has seldom had such a start.", "Of 161 random states and tops on covered faces, a search twice as long from another seed found one lower by over 0.1 eV for 29 (18%), by 1.12 eV at most, and only a higher one for 25. It found one for 1 of the 2 that had none.", "In 14 random cases with no spin in the narrower cells, VASP's r²SCAN+rVV10 gave the saddles' heights over their two ends within 0.008 eV of this program's on average (1.0% of their mean size), and 0.04 eV at worst."], "outcome": "The top is a saddle that was converged on DFT's forces, with a negative curvature along its mode. DFT relaxations from its two sides gave the structures before and after it. Those could stop at 0.05 eV/Å, so either may be a shelf and no true minimum.", "top_above_the_reactants_eV": {"covered": {"rev-vdW-DF2": 2.35, "r²SCAN+rVV10": 2.37, "optB88-vdW": 2.58, "RPBE": 3.72, "range": "1.37 eV, 50% of their mean size (0.23 eV without RPBE)"}, "clean": {"rev-vdW-DF2": 0.67, "r²SCAN+rVV10": 0.61, "optB88-vdW": 0.88, "RPBE": 1.19}}, "top_above_the_free_molecule_eV": {"covered": {"rev-vdW-DF2": 1.99, "r²SCAN+rVV10": 1.98, "optB88-vdW": 2.08, "RPBE": 3.98, "range": "2.00 eV, 80% of their mean size (0.10 eV without RPBE)", "signs": "agree"}, "clean": {"rev-vdW-DF2": 0.25, "r²SCAN+rVV10": 0.07, "optB88-vdW": 0.39, "RPBE": 1.62}}, "rise_of_the_top_from_the_clean_face_eV": {"rev-vdW-DF2": 1.74, "r²SCAN+rVV10": 1.91, "optB88-vdW": 1.69, "RPBE": 2.36, "range": "0.67 eV, 35% of their mean size (0.22 eV without RPBE)", "signs": "agree"}, "rates": {"about": "By transition-state theory, at kT/h over the highest in free energy of the top and the two sides, with no tunnelling, diffusion or count of equivalent paths. Where two fragments meet, a constant is per site, and is to be multiplied by both coverages. The adsorbate's atoms vibrate harmonically on a rigid slab, with imaginary modes and those under 50 cm⁻¹ raised to that, which understates the entropy of what is loosely bound. They leave out the layer's own vibrations and the entropy of its arrangements. The products apart have no energy here, so no rise to them is counted.", "°C": [200, 300, 400], "forward": {"rev-vdW-DF2_zero_point_change_to_the_top_eV": -0.01, "rev-vdW-DF2_prefactor_over_the_top_at_300_°C_per_s": "2.2e+10", "log10_rate_constant_per_s": {"rev-vdW-DF2": [-14.6, -10.3, -7.2], "r²SCAN+rVV10": [-14.8, -10.4, -7.4], "optB88-vdW": [-17.0, -12.3, -8.9], "RPBE": [-29.2, -22.3, -17.5], "range": [14.6, 12.0, 10.3], "range_without_RPBE": [2.4, 2.0, 1.7]}}, "from_the_gas": {"about": "Of an ideal gas that is trapped at every collision, and then either leaves or takes this step, on 15 sites a nm². It assumes a free way to where the path begins, which may be a ready hole in the layer, so the real chance may be orders of magnitude lower.", "collisions_per_site_and_s_at_10_Pa": [9400.0, 8500.0, 7900.0], "log10_chance_per_collision_if_the_way_in_is_free": {"rev-vdW-DF2": [-27.1, -23.3, -20.5], "r²SCAN+rVV10": [-27.0, -23.1, -20.4], "optB88-vdW": [-28.1, -24.1, -21.2], "RPBE": [-48.3, -40.7, -35.4], "range": [21.3, 17.6, 15.0], "range_without_RPBE": [1.1, 1.0, 0.8]}}}, "in_rev-vdW-DF2": {"apart": {"SiH(CH3)3*": "it lies clear of the slab"}, "along_the_path": {"before": {"eV_against_the_top_on_the_structures_mesh": -1.89, "parting_C1–Si5_Å": 1.88, "bonded": "it lies clear of the slab"}, "top": {"eV_against_the_top_on_the_structures_mesh": 0.0, "parting_C1–Si5_Å": 2.52, "bonded": "C to 1 Mo; Si to 2 Mo; H to 1 Mo"}, "after": {"eV_against_the_top_on_the_structures_mesh": -0.21, "parting_C1–Si5_Å": 3.1, "bonded": "C to 2 Mo; Si to 2 Mo; H to 1 Mo"}}, "at_the_top": {"bonds_to_the_slab_Å": {"C1–Mo(s)": [2.4], "Si5–Mo(s)": [2.57, 2.77], "H6–Mo(s)": [1.83]}, "own_bonds_Å": {"Si5–H6": 1.62, "Si5–C7": 1.9, "Si5–C11": 1.9}, "bader_charge_e": -0.38, "bader_charges_e": {"C1": -0.42, "Si5": 1.87, "C7": -0.68, "C11": -0.68}, "work_function_eV": {"the_layer_alone": 4.59, "with_it": 4.34}, "wavenumbers_cm-1": "168i 84 112 130 149 188 215 236 258 269 290 333 354 508 548 640 643 712 731 751 772 842 1162 1228 1242 1389 1395 1397 1403 1410 1424 1431 1548 2928 2934 2942 2987 3000 3007 3034 3045 3078", "to_the_nearest_spectators_Å": ["H6–Cl(l) 2.32", "H4–Cl(l) 2.66", "H13–Cl(l) 2.68"], "structure_Å": "C1 0.00 0.00 2.35; H2 0.81 0.27 3.05; H3 -0.71 -0.65 2.88; H4 -0.55 0.94 2.19; Si5 1.20 -2.21 2.22; H6 1.92 -3.45 1.45; C7 0.04 -3.26 3.30; H8 -0.63 -3.93 2.74; H9 -0.57 -2.66 3.99; H10 0.70 -3.89 3.91; C11 2.52 -1.82 3.53; H12 2.75 -2.79 4.01; H13 3.46 -1.39 3.17; H14 2.11 -1.16 4.30; Mo(s) 0.87 -0.40 0.16; Mo(s) 1.62 -2.82 -0.24; Cl(l) 3.99 -4.47 1.66; Cl(l) -3.16 0.78 1.68; Cl(l) 5.48 -1.60 1.42"}}, "notes": ["In RPBE the reactant lies above the free molecule at this structure, so barriers and rates from that state mean little there."], "doubts": ["Some of these results are doubtful; see the notes after them."], "notes_on_the_results": {"doubts": ["In rev-vdW-DF2 2 of 5 starts of SiH(CH3)3* on the clean face didn't stay as they were. The lowest of those became Si(CH3)3* + H*, 1.54 eV below the given state, which may be short-lived.", "On PET-MAD 35 of 112 starts of SiH(CH3)3* on the clean face broke up, so it may split as it lands. Its state is only the lowest that stayed whole."]}, "run_times": ["a search for a fragment's layers with the learned potential PET-MAD (80 atoms): 1,005 s on 16 vCPUs (AMD EPYC).", "anneals by molecular dynamics, and relaxations with a learned potential, and not DFT (73 atoms): 76 s on one shared H100.", "relaxations with a learned potential, and not DFT (73 atoms): 2 s on one shared H100.", "rev-vdW-DF2 relaxation of a slab in our DFT code, 5 runs (73 atoms): 45 to 151 s each on 16 vCPUs (AMD EPYC, Intel Xeon).", "rev-vdW-DF2 single point on a slab in our DFT code, with a search for lower electronic states, 4 runs (73 to 87 atoms): 20 to 286 s each on 16 vCPUs (AMD EPYC).", "a search for a fragment's poses with the learned potential PET-MAD (78 atoms): 502 s on 16 vCPUs (Intel Xeon).", "a search for a step's saddles with the learned potential PET-MAD, 2 runs (78 to 87 atoms): 1,346 to 2,781 s each on 16 vCPUs (AMD EPYC, Intel Xeon).", "a search for a fragment's poses among spectators with the learned potential PET-MAD (87 atoms): 548 s on 16 vCPUs (Intel Xeon).", "rev-vdW-DF2 search for a saddle and its ends in our DFT code, with the learned potential PET-MAD choosing the steps (87 atoms): 1,219 s on 16 vCPUs (AMD EPYC).", "r²SCAN+rVV10 single point on a slab in our DFT code, with a search for lower electronic states, 2 runs (73 to 87 atoms): 122 to 238 s each on 16 vCPUs (AMD EPYC).", "optB88-vdW single point on a slab in our DFT code, with a search for lower electronic states, 2 runs (73 to 87 atoms): 48 to 98 s each on 16 vCPUs (AMD EPYC, Intel Xeon).", "RPBE single point on a slab in our DFT code, with a search for lower electronic states, 2 runs (73 to 87 atoms): 36 to 66 s each on 16 vCPUs (AMD EPYC, Intel Xeon).", "rev-vdW-DF2 force constants of an adsorbate by finite differences in our DFT code, 3 runs (87 atoms): 473 to 1,797 s each on 16 vCPUs (AMD EPYC, Intel Xeon)."]}